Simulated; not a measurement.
{"formula": "V2Mo8Al", "space_group": "C2/m", "property": "orbital make-up of the electronic states", "method": {"name": "r²SCAN, with Löwdin's projections of the states", "program": "our DFT code", "known_error": "In our tests on 61 crystals, our DFT code and VASP agreed within 0.05 eV on a centre and 1 point on a share nine times in ten, but another choice of orbitals often changes a share by 10 to 60% of itself, and typically moves a centre by 0.1 eV, or by 0.3 for an early metal's d and 0.7 for a metal's p."}, "notes": ["Our DFT code projects the states on free atoms' orbitals, made orthogonal by Löwdin's method, and our own script averages over energy, so counts and shares are approximate.", "A shell's centre is the mean energy of the middle 80% of its filled states, over all its element's atoms, and its marks are the means around their 10% and 90% points. Its count includes its share of the bonds, so a formally empty shell has one too.", "Energies are from the Fermi level, and states are counted down to −17 eV. A shell may have gaps between its marks, so its centre is a mean and needn't be a level. Weight in a distant band can pull a mark far out, and the centre too.", "Densities of states are of both spins, and are converged to about 5%, except beside narrow peaks and in dips. Those at the Fermi level are averaged over about 0.1 eV, so beside a steep edge they take in its tail.", "The rest of the states lies in shells that aren't named, such as most elements' outer s, or in no orbital, as between the atoms. Most metals' empty p shells aren't projected on, so their neighbours' counts and shares take in part of that weight."], "values": {"filled_shells": {"V 3d": {"electrons_per_atom": 3.8, "centre_eV": -1.77, "lower_mark_eV": -3.7, "upper_mark_eV": -0.5}, "Mo 4d": {"electrons_per_atom": 5.3, "centre_eV": -2.5, "lower_mark_eV": -4.3, "upper_mark_eV": -0.7}, "Al 3p": {"electrons_per_atom": 2.2, "centre_eV": -3.13, "lower_mark_eV": -5.1, "upper_mark_eV": -0.8}}, "states_at_the_fermi_level_per_eV_per_atom": 0.68, "mean_states_per_eV_per_atom_in_ranges_from_the_fermi_level": {"−1.5 to 0 eV": 1.03, "−0.3 to 0 eV": 0.73, "0 to 0.3 eV": 0.58, "0 to 1.5 eV": 0.63}, "shares_at_the_fermi_level_percent": {"Mo 4d": 65, "V 3d": 18, "Al 3p": 3, "the rest": 14}, "states_at_the_fermi_level_per_eV_per_atom_of_its_element": {"V 3d": 0.67, "Mo 4d": 0.61, "Al 3p": 0.24}}, "structure": {"cell": {"a": 12.917, "b": 4.376, "c": 6.787, "beta": 120.28}, "sites": [["V", "4i", 0.2694, 0, 0.362], ["Mo", "4i", 0.0924, 0, 0.4631], ["Mo", "4i", 0.1843, 0, 0.9094], ["Mo", "4i", 0.3588, 0, 0.8072], ["Mo", "4i", 0.4578, 0, 0.2674], ["Al", "2a", 0, 0, 0]], "relaxed_in": "r²SCAN", "starting_structure": "a calculated one from the Alexandria database"}, "ground_state": {"method": "r²SCAN", "program": "our DFT code", "energy_above_hull_meV_per_atom": 67, "magnetic_order": "none"}, "notes_on_the_results": {"notes": ["Within 1.5 eV of the Fermi level the density of states, per eV and atom and averaged over about 0.1 eV, is highest (1.38) at −1.35 eV. Within 1.5 eV of the Fermi level it is lowest (0.44) at +0.65 eV."]}, "run_times": {"this_property": ["Our DFT code, r²SCAN single point with density of states (11 atoms, 486 k-points, 2,816-point k-mesh for the density of states): 60 s on 16 vCPUs (AMD EPYC)."]}}